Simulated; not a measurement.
{"molecule": "Ga(OAc)2", "what": "The cross section and rate for the ionisation of bis(acetato)gallium by electrons, with its polarisability, in the gas", "formula": "C4H6GaO4", "ligands": {"OAc": "acetato"}, "about": "Each species is calculated as one molecule in vacuum, in its lowest form found. Molecules are chosen to fill series, and some have never been made.", "series": ["The ions of M(OAc)2, in the gas", "The ions of GaX2, in the gas", "The ions of GaMe₂₋ₙ(OAc)ₙ, in the gas", "The ions of Ga(OAc)ₙ, in the gas"], "method": {"structure": "The lowest form found of the neutral, a doublet, from starts that the learned potential OrbMol-v2 proposed. It was relaxed in ωB97X-D3(BJ), in PySCF.", "cross_section": "The binary-encounter-Bethe (BEB) model of Kim and Rudd (Phys. Rev. A 50, 3954), a formula with no fitted constant, on the binding and kinetic energies of Hartree–Fock orbitals from PySCF 2.15.1. Those are in def2-TZVP. The level with the largest share (99%) of the orbital that ωB97X-D3(BJ)'s ion lacks is moved to ωB97M-V's vertical ionisation energy, as is any that lies above that, and the others keep Hartree–Fock's energies, which are often too deep. The rates depend strongly on those levels, so they're rougher than the peak. It's the total over all the ions that a collision gives, but leaves out excitation followed by autoionisation. Orbitals of like energies are listed together. Atoms beyond Ne have that basis uncontracted, and SBKJC core potentials, after Huo and Kim (Chem. Phys. Lett. 319, 576). Ionisation from those cores is left out.", "on_G₀W₀'s_levels": "The same sum, on ωB97X-D3(BJ)'s orbitals in that basis, with their binding energies from PySCF's G₀W₀ (density-fitted, by analytic continuation), and with no level moved. Each estimates a band of the photoelectron spectrum, without spin–orbit coupling, though beyond about 20 eV a real band often breaks up into satellites. Levels that DFT puts deeper than 40 eV only keep DFT's energies, and are marked so. A level's make-up is Löwdin's, in the free atoms' orbitals. Each spin has levels of its own, which only roughly stand for the ion's multiplets.", "dipole_and_polarisability": "ωB97M-V without its VV10 term, in PySCF, with all electrons in x2c-TZVPPall and diffuse functions. The polarisability is the electronic part alone, from the dipole in small static fields."}, "checks_against_measurements": ["On 13 measured peak cross sections of main-group molecules (etchants, CO2 and halides of Si, Ga, Ge and Sn), BEB on Hartree–Fock's levels is off by a mean of 1.54 Å² (20.6%), and it misses the limits that were set beforehand (20% in values, 50% in their differences, and 85% of those with the right sign). Its mean signed error is -9.8%, and its largest is 3.71 Å². Its differences between related molecules are 38% off, and 10 of the 11 that are clearly not zero have the right sign. On those 13, BEB on G₀W₀'s levels is off by 22.7%, and misses the limits too. On 7 more (alcohols, oxides of nitrogen and C2H2), which are too few to judge, the two are off by 12.5% and 20.6%, or 16.1% and 19.5% with a rough value for SiMe4.", "The rates, and the cross sections away from the peak, aren't checked.", "On 240 measured photoelectron bands up to 20 eV, of 50 small closed-shell molecules with no metal (matched in order), G₀W₀ is off by a mean of 0.24 eV (1.6%) and at most 1.0 eV, which passes the limit of 3% that was set beforehand. On 58 measured first bands of closed shells, many with heavy atoms, G₀W₀ is off by a mean of 0.15 eV (1.3%) and at most 0.5 eV, which passes the limit of 3% that was set beforehand. Radicals' aren't checked.", "On 16 measured polarisabilities (of hydrides, halides, three metallocenes and OsO4), ωB97M-V is off by a mean of 0.31 Å³ (3.6%), which passes the limit of 6% that was set beforehand, as do its trends. It had no case like this one, so this counts as unchecked."], "vertical_ionisation_energy_eV": {"ωB97M-V": 8.09, "PBE0-D3(BJ)": 8.03, "r²SCAN-D4": 8.01, "B2GP-PLYP-D3(BJ)": 8.01}, "Hartree–Fock_orbitals_[binding_eV,kinetic_eV,electrons]": [[8.9, 34.3, 1, "moved to the ionisation energy"], [12.6, 69.4, 1], [12.9, 61.5, 5], [13.1, 67.4, 2], [13.4, 62.6, 2], [14.7, 47.7, 1], [15.2, 37.5, 5], [15.7, 34.1, 4], [17.6, 39.6, 4], [18.3, 55.8, 3], [18.8, 52.1, 4], [19.1, 54.2, 1], [20.9, 61.5, 2], [21.3, 54.8, 2], [27.8, 39.8, 4], [32.5, 348.2, 10], [36.3, 83.7, 4], [39.7, 67.8, 4], [123.7, 166.7, 6], [179.6, 88.5, 2], [308.1, 436.0, 8], [559.6, 794.4, 8]], "BEB_cross_section_Å²": {"10 eV": 0.204, "12 eV": 0.406, "15 eV": 1.12, "20 eV": 3.76, "30 eV": 8.77, "50 eV": 13.8, "70 eV": 15.5, "100 eV": 15.8, "200 eV": 13.6, "500 eV": 8.55, "1000 eV": 5.38}, "its_peak": {"eV": 92, "Å²": 15.8}, "BEB_rate_coefficient_for_Maxwellian_electrons_m³_per_s": {"kT = 2 eV": {"value": 2.8e-16, "with_the_methods'_highest_and_lowest_ionisation_energies": [2.8e-16, 2.9e-16]}, "kT = 3 eV": {"value": 2.1e-15, "with_the_methods'_highest_and_lowest_ionisation_energies": [2.1e-15, 2.1e-15]}, "kT = 5 eV": {"value": 1.4e-14, "with_the_methods'_highest_and_lowest_ionisation_energies": [1.4e-14, 1.5e-14]}, "kT = 10 eV": {"value": 8.7e-14, "with_the_methods'_highest_and_lowest_ionisation_energies": [8.7e-14, 8.7e-14]}}, "on_G₀W₀'s_levels": {"G₀W₀_levels_[binding_eV,kinetic_eV,electrons,make-up]": [[8.2, 39.9, 1, "38% Ga 4s, 30% Ga 4p"], [11.0, 73.4, 1, "95% O 2p"], [11.3, 70.2, 2, "94% O 2p"], [11.5, 65.6, 5, "98% O 2p"], [11.7, 62.4, 1, "69% O 2p"], [12.0, 61.8, 1, "66% O 2p, 22% C 2p"], [13.6, 46.7, 1, "37% O 2p, 32% C 2p"], [14.1, 39.4, 5, "41% C 2p, 28% O 2p"], [14.7, 37.5, 3, "47% C 2p, 29% H 1s"], [14.8, 34.8, 1, "50% C 2p, 32% H 1s"], [16.2, 38.8, 2, "50% C 2p, 33% O 2p"], [16.4, 45.7, 2, "42% O 2p, 40% C 2p"], [16.4, 53.2, 4, "48% O 2p, 32% C 2p"], [16.7, 56.2, 4, "56% O 2p, 20% C 2p"], [18.5, 60.2, 2, "34% O 2p"], [19.0, 51.1, 2, "36% O 2p"], [24.4, 57.6, 2, "46% C 2s, 23% H 1s"], [24.5, 43.9, 2, "47% C 2s, 23% H 1s"], [26.5, 346.2, 10, "97% Ga 3d"], [30.5, 80.8, 4, "67% O 2s, 26% C 2p"], [33.6, 67.5, 4, "52% O 2s, 24% C 2s"], [105.5, 165.5, 6, "100% Ga 3p", "DFT's"], [156.3, 87.8, 2, "100% Ga 3s", "DFT's"], [281.8, 435.5, 8, "99% C 1s", "DFT's"], [523.2, 793.8, 8, "100% O 1s", "DFT's"]], "BEB_cross_section_Å²": {"10 eV": 0.167, "12 eV": 0.494, "15 eV": 1.8, "20 eV": 5.31, "30 eV": 11.0, "50 eV": 16.5, "70 eV": 18.2, "100 eV": 18.4, "200 eV": 15.6, "500 eV": 9.8, "1000 eV": 6.15}, "its_peak": {"eV": 88, "Å²": 18.5}, "BEB_rate_coefficient_for_Maxwellian_electrons_m³_per_s": {"kT = 2 eV": 3.5e-16, "kT = 3 eV": 2.8e-15, "kT = 5 eV": 1.9e-14, "kT = 10 eV": 1.1e-13}, "agreement": "Its first level, at 8.21 eV, is 1% above ωB97M-V's vertical ionisation energy. Its peak is 17% above that on Hartree–Fock's levels, and its rate at kT = 3 eV is 36% above theirs."}, "in_ωB97M-V": {"dipole_moment_D": 1.53, "mean_polarisability_Å³": 13.4}, "atoms_in_ωB97X-D3(BJ)_Å": "Ga 0.000 0.000 0.000; O 0.106 2.094 0.314; C 1.024 2.094 -0.550; C 1.751 3.345 -0.947; O 1.345 0.973 -1.089; H 1.800 3.411 -2.043; H 1.260 4.230 -0.524; H 2.784 3.281 -0.571; O 0.952 -0.493 1.672; C 1.363 -1.595 1.156; C 2.245 -2.509 1.954; O 1.020 -1.857 -0.029; H 2.326 -3.489 1.470; H 1.854 -2.605 2.976; H 3.245 -2.052 2.021", "run_times": ["ωB97X-D3(BJ) relaxations of a neutral species, with its vibrations, and its single points in four functionals and with spin–orbit coupling, and its ions at that structure, its Hartree–Fock orbitals and its dipole in small fields, in PySCF (15 atoms): 1,375 s on 8 vCPUs (AMD EPYC).", "ωB97X-D3(BJ) single points of a neutral and its cation, with the neutral's Hartree–Fock orbitals and G0W0 levels, in PySCF (15 atoms): 559 s on 8 vCPUs (AMD EPYC)."]}